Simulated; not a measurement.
{"material": "Bi(0001) on YTaO₄(010) (M′-fergusonite structure)", "family": "metal films on oxides and halides", "design": {"metal": "Bi(0001)", "substrate": "YTaO4(010)"}, "interface": "Bi(0001) on YTaO₄(010) (M′-fergusonite structure)", "metal_structure": "α-arsenic", "model": "A clean film on a clean face, at 0 K. It is strained to a common cell with at least six of its atoms to a layer, and never to a smaller one or a multiple of that, even where the two lattices match, so it usually meets the face at many different sites. The work of adhesion is the work to part them, or twice the metal's surface energy if that is less. The contact angle follows from it by the Young–Dupré equation.", "method": "r²SCAN+rVV10 with PAW at 450 eV, in the DFT code. The learned potential PET-MAD searched for the face's reconstruction and the film's placing, and DFT relaxed the lowest that it found, with the ceramic's lower half held and the film's outer layers rigid. There is no dipole correction. Each material's crystal and surface energy, and an insulator's band edges, were calculated once beforehand, and aren't among this design's timed runs.", "check_against_measurements": {"summary": "The work of adhesion was compared with published wetting, mostly read at second hand (Harding 1970, Ogino 1973, Li 1992, Gladkikh 2015, and others). Nearly all is of liquid drops, whose works were divided by 0.78, the median ratio of the liquids' measured tensions to the calculated surface energies. On 46 pairs, changes were 0.73 J/m² off, against 0.84 for predicting none, but changes of substrate alone were no better than predicting none, and Fe, Co and Ni on silica came out about 1 J/m² too low. So the least change is supported only for a change of metal. A single contact angle, fitted to all pairs, does better, at 0.60. Pairs that reacted in the laboratory were left out, though some are allowed here, such as Ti on MgO. The angle was not scored, and the height and the barrier are unchecked. Three pairs that were found later, on Y₂O₃ and BaTiO₃, were missed by 0.4 to 0.6 J/m², and leave those figures nearly as they are. Only 16 of the listed crystals were compared, so the rest are unchecked, as are films of Sb, Bi and compounds.", "properties": {"work of adhesion": {"bar": "missed, with an error in a change of 0.73 J/m² where at most 0.45 was allowed, and 73% of signs right where 80% were needed", "least_change_taken_as_resolved": "0.8 J/m²"}}, "failed": {"a work of adhesion's change between two substrates": "an error in a change of 0.68 J/m², against a bar of 0.45 and 0.60 for predicting no change"}}, "warnings": ["There is no Hubbard U, and no spin unless the metal is a magnet, so electrons that pass to the oxide's cations are poorly described.", "There is no spin–orbit coupling, which weakens the bonds of metallic bismuth, and lowers the conduction edge of a compound of lead or bismuth."], "work_of_adhesion_J_per_m2": 0.35, "work_to_part_J_per_m2": 0.35, "work_to_part_before_sides_relax_J_per_m2": 0.36, "work_to_part_by_PET_MAD_J_per_m2": 0.19, "given_back_as_sides_relax_J_per_m2": {"film": 0.01, "ceramic": 0.01}, "contact_angle_degrees": 83, "metal_surface_energy_J_per_m2": 0.31, "ceramic_surface_energy_mean_of_both_faces_J_per_m2": 1.03, "first_layer_above_highest_ceramic_atom_angstrom": 2.43, "first_layer_to_nearest_ceramic_atom": {"Bi–O": {"least_angstrom": 3.12, "mean_angstrom": 3.26, "film_atoms": 6, "film_atoms_near_the_least": 6, "near_means_within_angstrom": 0.35}, "Bi–Y": {"least_angstrom": 3.78, "mean_angstrom": 3.94, "film_atoms": 6, "film_atoms_near_the_least": 6, "near_means_within_angstrom": 0.35}, "Bi–Ta": {"least_angstrom": 4.07, "mean_angstrom": 4.18, "film_atoms": 6, "film_atoms_near_the_least": 6, "near_means_within_angstrom": 0.35}}, "in_the_top_angstrom_of_a_cell_of_the_bare_face": "2 O and 1 Y", "area_angstrom2": 107.3, "film_principal_strains": [0.0298, -0.0186], "angle_as_laid_between_film_shortest_in_plane_bond_and_face_shortest_repeat_degrees": 11.4, "k_mesh": [3, 2, 1], "electron_barrier_with_HSE06_edges_eV": 1.34, "ceramic_HSE06_gap_on_its_mesh_eV": 5.75, "barrier_range_over_the_middle_atoms_eV": 0.23, "barrier_definition": "The bulk's HSE06 conduction edge, lined up on the electrostatic potential at the slab's middle atoms, less the slab's r²SCAN+rVV10 Fermi level. The range is the span of those atoms' line-ups. That span is between single sites of a thin, relaxed slab, and isn't the mean's error. In 173 test designs the innermost atoms alone moved the mean by at most about 0.25 eV.", "bulk_HSE06_and_r2SCAN_edges_seconds_on_16_CPUs": 59, "crystals": ["YTaO₄ is indexed in P2/c, with a = 5.103 Å, b = 5.430 Å, c = 5.291 Å, β = 96.4°, as DFT relaxed it. It started from the Crystallography Open Database's entry 1535553, which PET-MAD relaxed first.", "Bi is indexed in R-3m, with a = 4.521 Å, c = 12.034 Å, as DFT relaxed it. It started from the Crystallography Open Database's entry 9009658, which PET-MAD relaxed first."], "structure_relaxed_by_PET_MAD": {"cell_angstrom": [[-5.863, 5.071, 0.0], [-9.439, -10.141, 0.0], [0.0, 0.0, 33.483]], "elements": ["O", "O", "O", "O", "O", "O", "O", "O", "Y", "Y", "Y", "Y", "Ta", "Ta", "Ta", "Ta", "O", "O", "O", "O", "O", "O", "O", "O", "O", "O", "O", "O", "O", "O", "O", "O", "Ta", "Ta", "Ta", "Ta", "Y", "Y", "Y", "Y", "O", "O", "O", "O", "O", "O", "O", "O", "O", "O", "O", "O", "O", "O", "O", "O", "Y", "Y", "Y", "Y", "Ta", "Ta", "Ta", "Ta", "O", "O", "O", "O", "O", "O", "O", "O", "O", "O", "O", "O", "O", "O", "O", "O", "Ta", "Ta", "Ta", "Ta", "Y", "Y", "Y", "Y", "O", "O", "O", "O", "O", "O", "O", "O", "Bi", "Bi", "Bi", "Bi", "Bi", "Bi", "Bi", "Bi", "Bi", "Bi", "Bi", "Bi", "Bi", "Bi", "Bi", "Bi", "Bi", "Bi", "Bi", "Bi", "Bi", "Bi", "Bi", "Bi", "Bi", "Bi", "Bi", "Bi", "Bi", "Bi", "Bi", "Bi", "Bi", "Bi", "Bi", "Bi"], "positions_angstrom": [[-7.297, -3.627, 5.5], [-12.588, -3.627, 5.5], [-2.578, 1.443, 5.5], [-7.869, 1.443, 5.5], [-5.359, -1.444, 5.5], [-10.65, -1.444, 5.5], [-10.079, -6.514, 5.5], [-5.931, 3.627, 5.5], [-8.688, -5.071, 6.436], [-13.979, -5.071, 6.436], [-3.968, -0.0, 6.436], [-9.26, -0.0, 6.436], [-6.328, -2.536, 6.614], [-11.619, -2.536, 6.614], [-11.048, -7.606, 6.614], [-6.9, 2.535, 6.614], [-4.936, -3.753, 7.355], [-10.227, -3.753, 7.355], [-9.656, -8.824, 7.355], [-5.508, 1.318, 7.355], [-7.72, -1.318, 7.354], [-7.149, -6.388, 7.354], [-12.44, -6.388, 7.354], [-2.429, -1.318, 7.354], [-10.383, -1.368, 8.155], [-9.812, -6.439, 8.155], [-5.664, 3.702, 8.155], [-5.092, -1.368, 8.155], [-7.564, -3.702, 8.156], [-12.856, -3.702, 8.156], [-2.845, 1.368, 8.156], [-8.136, 1.368, 8.156], [-8.974, -2.535, 8.85], [-8.402, -7.606, 8.85], [-4.254, 2.535, 8.85], [-3.683, -2.535, 8.85], [-6.042, -5.071, 9.198], [-11.334, -5.071, 9.198], [-1.323, -0.0, 9.198], [-6.614, -0.0, 9.198], [-8.311, -1.277, 10.042], [-7.74, -6.348, 10.042], [-13.031, -6.348, 10.042], [-3.02, -1.277, 10.042], [-9.636, -3.794, 10.042], [-9.065, -8.864, 10.042], [-4.917, 1.277, 10.042], [-4.345, -3.794, 10.042], [-7.005, -3.802, 11.001], [-12.297, -3.802, 10.994], [-2.285, 1.27, 10.99], [-7.576, 1.27, 10.997], [-5.651, -1.275, 10.997], [-10.941, -1.276, 10.99], [-10.372, -6.344, 10.995], [-6.224, 3.797, 11.002], [-8.687, -5.076, 11.786], [-13.98, -5.072, 11.786], [-3.968, -0.001, 11.785], [-9.257, -0.005, 11.785], [-6.325, -2.538, 12.166], [-11.615, -2.539, 12.158], [-11.048, -7.609, 12.159], [-6.901, 2.532, 12.167], [-4.913, -3.702, 12.873], [-10.208, -3.704, 12.874], [-9.64, -8.771, 12.876], [-5.489, 1.371, 12.876], [-7.736, -1.379, 12.88], [-7.161, -6.449, 12.874], [-12.459, -6.446, 12.873], [-2.451, -1.376, 12.879], [-10.348, -1.32, 13.671], [-9.779, -6.385, 13.682], [-5.643, 3.753, 13.699], [-5.069, -1.322, 13.688], [-7.583, -3.762, 13.699], [-12.886, -3.765, 13.685], [-2.873, 1.31, 13.673], [-8.154, 1.314, 13.69], [-8.97, -2.541, 14.405], [-8.402, -7.611, 14.404], [-4.255, 2.529, 14.401], [-3.68, -2.539, 14.405], [-6.026, -5.086, 14.569], [-11.333, -5.076, 14.572], [-1.334, 0.006, 14.581], [-6.612, -0.005, 14.586], [-8.02, -1.446, 15.55], [-7.427, -6.529, 15.542], [-12.716, -6.533, 15.542], [-2.724, -1.447, 15.55], [-9.943, -3.627, 15.544], [-9.373, -8.692, 15.549], [-5.2, 1.429, 15.546], [-4.636, -3.64, 15.543], [-13.501, -4.657, 18.125], [-14.942, -0.485, 18.132], [-16.725, -8.128, 18.112], [-18.072, -3.83, 18.122], [-19.907, -11.407, 18.118], [-21.208, -7.191, 18.116], [-16.064, -5.548, 19.635], [-17.441, -1.312, 19.73], [-19.246, -8.89, 19.707], [-20.582, -4.68, 19.723], [-12.948, -2.129, 19.734], [-23.767, -8.039, 19.645], [-15.273, -3.002, 22.359], [-10.768, -3.847, 22.359], [-18.419, -6.382, 22.359], [-13.914, -7.227, 22.359], [-21.565, -9.762, 22.359], [-17.061, -10.607, 22.359], [-13.318, -4.692, 23.972], [-14.676, -0.466, 23.972], [-16.465, -8.072, 23.972], [-17.823, -3.847, 23.972], [-19.611, -11.452, 23.972], [-20.969, -7.227, 23.972], [-15.869, -5.537, 26.37], [-17.227, -1.311, 26.37], [-19.015, -8.917, 26.37], [-20.373, -4.692, 26.37], [-12.722, -2.156, 26.37], [-23.52, -8.072, 26.37], [-15.273, -3.002, 27.983], [-10.768, -3.847, 27.983], [-18.419, -6.382, 27.983], [-13.914, -7.227, 27.983], [-21.565, -9.762, 27.983], [-17.061, -10.607, 27.983]]}, "structure_relaxed_by_DFT": {"cell_angstrom": [[-5.863, 5.071, 0.0], [-9.439, -10.141, 0.0], [0.0, 0.0, 33.483]], "elements": ["O", "O", "O", "O", "O", "O", "O", "O", "Y", "Y", "Y", "Y", "Ta", "Ta", "Ta", "Ta", "O", "O", "O", "O", "O", "O", "O", "O", "O", "O", "O", "O", "O", "O", "O", "O", "Ta", "Ta", "Ta", "Ta", "Y", "Y", "Y", "Y", "O", "O", "O", "O", "O", "O", "O", "O", "O", "O", "O", "O", "O", "O", "O", "O", "Y", "Y", "Y", "Y", "Ta", "Ta", "Ta", "Ta", "O", "O", "O", "O", "O", "O", "O", "O", "O", "O", "O", "O", "O", "O", "O", "O", "Ta", "Ta", "Ta", "Ta", "Y", "Y", "Y", "Y", "O", "O", "O", "O", "O", "O", "O", "O", "Bi", "Bi", "Bi", "Bi", "Bi", "Bi", "Bi", "Bi", "Bi", "Bi", "Bi", "Bi", "Bi", "Bi", "Bi", "Bi", "Bi", "Bi", "Bi", "Bi", "Bi", "Bi", "Bi", "Bi", "Bi", "Bi", "Bi", "Bi", "Bi", "Bi", "Bi", "Bi", "Bi", "Bi", "Bi", "Bi"], "positions_angstrom": [[-7.297, -3.627, 5.5], [-12.588, -3.627, 5.5], [-2.578, 1.443, 5.5], [-7.869, 1.443, 5.5], [-5.359, -1.444, 5.5], [-10.65, -1.444, 5.5], [-10.079, -6.514, 5.5], [-5.931, 3.627, 5.5], [-8.688, -5.071, 6.436], [-13.979, -5.071, 6.436], [-3.968, -0.0, 6.436], [-9.26, -0.0, 6.436], [-6.328, -2.536, 6.614], [-11.619, -2.536, 6.614], [-11.048, -7.606, 6.614], [-6.9, 2.535, 6.614], [-4.936, -3.753, 7.355], [-10.227, -3.753, 7.355], [-9.656, -8.824, 7.355], [-5.508, 1.318, 7.355], [-7.72, -1.318, 7.354], [-7.149, -6.388, 7.354], [-12.44, -6.388, 7.354], [-2.429, -1.318, 7.354], [-10.383, -1.368, 8.155], [-9.812, -6.439, 8.155], [-5.664, 3.702, 8.155], [-5.092, -1.368, 8.155], [-7.564, -3.702, 8.156], [-12.856, -3.702, 8.156], [-2.845, 1.368, 8.156], [-8.136, 1.368, 8.156], [-8.974, -2.535, 8.85], [-8.402, -7.606, 8.85], [-4.254, 2.535, 8.85], [-3.683, -2.535, 8.85], [-6.042, -5.071, 9.198], [-11.334, -5.071, 9.198], [-1.323, -0.0, 9.198], [-6.614, -0.0, 9.198], [-8.311, -1.277, 10.042], [-7.74, -6.348, 10.042], [-13.031, -6.348, 10.042], [-3.02, -1.277, 10.042], [-9.636, -3.794, 10.042], [-9.065, -8.864, 10.042], [-4.917, 1.277, 10.042], [-4.345, -3.794, 10.042], [-7.005, -3.798, 10.981], [-12.298, -3.8, 10.964], [-2.284, 1.275, 10.958], [-7.575, 1.276, 10.976], [-5.651, -1.277, 10.973], [-10.939, -1.28, 10.956], [-10.369, -6.346, 10.967], [-6.224, 3.798, 10.984], [-8.687, -5.075, 11.795], [-13.979, -5.071, 11.796], [-3.966, 0.0, 11.792], [-9.257, -0.004, 11.79], [-6.324, -2.534, 12.161], [-11.614, -2.538, 12.142], [-11.047, -7.611, 12.146], [-6.901, 2.533, 12.166], [-4.901, -3.701, 12.838], [-10.201, -3.705, 12.838], [-9.631, -8.769, 12.842], [-5.476, 1.373, 12.842], [-7.746, -1.376, 12.846], [-7.167, -6.448, 12.833], [-12.465, -6.445, 12.834], [-2.463, -1.374, 12.848], [-10.365, -1.322, 13.616], [-9.792, -6.384, 13.646], [-5.666, 3.747, 13.684], [-5.095, -1.33, 13.656], [-7.565, -3.753, 13.677], [-12.871, -3.763, 13.642], [-2.851, 1.314, 13.617], [-8.129, 1.325, 13.658], [-8.974, -2.534, 14.366], [-8.399, -7.609, 14.363], [-4.248, 2.526, 14.36], [-3.68, -2.537, 14.368], [-6.013, -5.092, 14.579], [-11.333, -5.072, 14.586], [-1.348, 0.018, 14.608], [-6.612, -0.002, 14.613], [-8.056, -1.423, 15.506], [-7.421, -6.531, 15.489], [-12.706, -6.547, 15.492], [-2.758, -1.43, 15.512], [-9.954, -3.605, 15.499], [-9.371, -8.674, 15.507], [-5.158, 1.41, 15.498], [-4.612, -3.654, 15.493], [-13.422, -4.644, 17.946], [-14.91, -0.489, 17.974], [-16.686, -8.167, 17.921], [-18.024, -3.831, 17.91], [-19.891, -11.401, 17.939], [-21.172, -7.183, 17.952], [-16.02, -5.558, 19.428], [-17.403, -1.329, 19.585], [-19.214, -8.894, 19.551], [-20.521, -4.675, 19.565], [-12.909, -2.127, 19.6], [-23.746, -8.029, 19.495], [-15.323, -2.967, 22.007], [-10.819, -3.812, 22.007], [-18.47, -6.347, 22.007], [-13.965, -7.192, 22.007], [-21.616, -9.728, 22.007], [-17.112, -10.573, 22.007], [-13.369, -4.657, 23.62], [-14.727, -0.432, 23.62], [-16.516, -8.037, 23.62], [-17.874, -3.812, 23.62], [-19.662, -11.418, 23.62], [-21.02, -7.192, 23.62], [-15.919, -5.502, 26.018], [-17.278, -1.277, 26.018], [-19.066, -8.882, 26.018], [-20.424, -4.657, 26.018], [-12.773, -2.122, 26.018], [-23.57, -8.037, 26.018], [-15.323, -2.967, 27.631], [-10.819, -3.812, 27.631], [-18.47, -6.347, 27.631], [-13.965, -7.192, 27.631], [-21.616, -9.728, 27.631], [-17.112, -10.573, 27.631]]}, "run_times": ["search of a film's placings with PET-MAD (132 atoms): 135 s on 16 vCPUs (AMD EPYC).", "r²SCAN+rVV10 relaxation of a slab, 5 runs (36 to 132 atoms): 57 to 722 s each on 16 vCPUs (AMD EPYC).", "r²SCAN+rVV10 levels of a slab (132 atoms): 89 s on 16 vCPUs (AMD EPYC)."]}